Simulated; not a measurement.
{"formula": "ScGeSbO6", "space_group": "P4_2nm", "property": "lattice thermal conductivity", "of": {"temperature_K": 300}, "method": {"name": "the phonons' Boltzmann equation with three-phonon, four-phonon and isotope scattering, and wave-like tunnelling between branches, on forces from r²SCAN", "program": "The DFT code, phono3py 4.13 and FourPhonon 1.3, with our own scripts for the force constants", "known_error": "In our test of r²SCAN near 300 K on 44 crystals that are bonded in three dimensions, it lay typically 13% above single crystals' measured values and 50% above polycrystals', and one in ten was off by a factor of 2."}, "notes": ["The conductivity is a mean over directions, for the perfect lattice as it is at 0 K, whether or not that survives to this temperature.", "The force constants were fitted to the forces in 78 randomly displaced supercells, with Born charges found by perturbation theory with r²SCAN.", "The strongest bonds set the cubic forces' share, which says little of a loosely held atom.", "The carriers' medians are weighted by the heat that each mode carries, and that of the free path needn't be the product of the other two. These medians follow whichever modes still carry the heat, so more scattering can raise them.", "Branches are counted from the lowest at each wavevector.", "The phonons' mesh has 405 wavevectors, and a listed mode's share of the heat is that of all its equivalent wavevectors together. The modes nearest Γ also stand for the longer waves that the mesh misses, so their shares, and those of the lowest frequencies, depend on the mesh.", "Tunnelling between branches is in the conductivity, and is left out of the shares of the heat and of the medians.", "The crystal is taken as perfectly ordered, and any mixing of its elements on one kind of site, as in a solid solution, would usually lower the conductivity, and greatly if their masses differ widely.", "Wavevectors q are in the reciprocal axes of the conventional cell.", "The values leave out spin–orbit coupling.", "The remaining notes are on the crystal's structure and ground state.", "The gap in r²SCAN is typically 20 to 30% too narrow, by our tests."], "values": {"conductivity_W_per_m_K": 20, "conductivity_by_axis_W_per_m_K": {"a": 19, "b": 19, "c": 22}, "isotopically_pure_conductivity_W_per_m_K": 21, "conductivity_in_100_nm_grains_W_per_m_K": 11, "conductivity_by_axis_within_one_100_nm_grain_W_per_m_K": {"a": 11, "b": 11, "c": 11}, "frequency_below_which_heat_is_carried_in_100_nm_grains_cm-1": {"50%": 125, "90%": 297}, "percent_of_heat_by_the_lowest_three_branches_in_100_nm_grains": 56, "lattice_thermal_diffusivity_mm2_per_s": 7.4, "isochoric_heat_capacity_MJ_per_m3_K": 2.73, "heat_carriers": {"median_free_path_nm": 70, "median_speed_km_per_s": 4.2, "median_lifetime_ps": 14, "percent_of_heat_capacity_that_carries_half_the_heat": 0.98}, "frequency_below_which_heat_is_carried_cm-1": {"50%": 92, "90%": 232}, "percent_of_heat_by_frequency_cm-1": {"0 to 50": 19, "50 to 100": 36, "100 to 150": 25, "150 to 200": 8, "200 to 250": 3, "250 to 300": 3, "300 to 350": 2, "over 350": 3}, "percent_of_heat_by_branch": {"1": 31, "2": 18, "3": 23, "4": 4, "5": 5, "6": 1, "7 to 54": 17}, "modes_that_carry_the_most_heat": [{"branch": 3, "at": "q = (1/9, 0, 1/5)", "equivalent_wavevectors": 8, "frequency_cm-1": 86, "speed_km_per_s": 7.9, "lifetime_ps": 28, "percent_of_heat": 5.7}, {"branch": 3, "at": "q = (0, 0, 1/5)", "equivalent_wavevectors": 2, "frequency_cm-1": 65, "speed_km_per_s": 8.8, "lifetime_ps": 74, "percent_of_heat": 5.1}, {"branch": 1, "at": "q = (1/9, 0, 0)", "equivalent_wavevectors": 4, "frequency_cm-1": 35, "speed_km_per_s": 4.3, "lifetime_ps": 110, "percent_of_heat": 4.0}, {"branch": 3, "at": "q = (1/9, 0, 0)", "equivalent_wavevectors": 4, "frequency_cm-1": 56, "speed_km_per_s": 6.9, "lifetime_ps": 34, "percent_of_heat": 3.2}, {"branch": 1, "at": "q = (1/9, 0, 1/5)", "equivalent_wavevectors": 8, "frequency_cm-1": 47, "speed_km_per_s": 4.2, "lifetime_ps": 52, "percent_of_heat": 3.1}, {"branch": 1, "at": "q = (1/9, 1/9, 1/5)", "equivalent_wavevectors": 8, "frequency_cm-1": 47, "speed_km_per_s": 3.6, "lifetime_ps": 64, "percent_of_heat": 2.4}, {"branch": 1, "at": "q = (1/9, 1/9, 0)", "equivalent_wavevectors": 4, "frequency_cm-1": 35, "speed_km_per_s": 3.0, "lifetime_ps": 140, "percent_of_heat": 2.2}, {"branch": 2, "at": "q = (0, 0, 1/5)", "equivalent_wavevectors": 2, "frequency_cm-1": 32, "speed_km_per_s": 4.3, "lifetime_ps": 130, "percent_of_heat": 2.1}], "heat_capacity_weighted_anharmonic_linewidth_percent_of_frequency": 1.1, "cubic_forces_at_classical_thermal_displacements_percent_of_harmonic": 13, "four_phonon_percent_of_heat_carrying_phonons_scattering": 3, "tunnelling_percent_of_conductivity": 2}, "structure": {"cell": {"a": 4.631, "c": 9.16}, "sites": [["Sc", "2a", 0, 0, 0], ["Ge", "2a", 0, 0, 0.332], ["Sb", "2a", 0, 0, 0.6668], ["O", "4c", 0.184, 0.184, 0.4934], ["O", "4c", 0.1955, 0.1955, 0.1784], ["O", "4c", 0.2069, 0.2069, 0.8257]], "relaxed_in": "r²SCAN", "starting_structure": "a calculated one from the Alexandria database"}, "ground_state": {"method": "r²SCAN", "program": "dft", "energy_above_hull_meV_per_atom": 48, "magnetic_order": "none"}, "notes_on_the_results": {"notes": ["The conductivity would be 3% higher without four-phonon scattering, and 1% higher in the relaxation-time approximation.", "Our own correction for the longest sound waves, which phono3py's mesh samples poorly, gives 14% of the conductivity.", "The grains' walls are taken to scatter every phonon. The conductivity in grains includes 0.48 W/(m K) of tunnelling, which was calculated again with the walls' scattering added to the modes' widths. The values by axis within one grain include tunnelling.", "By the fitted force constants, the lowest optical mode at Γ is 124 cm⁻¹, moving the atoms mostly perpendicular to c, with 64% of its kinetic energy on Sb and 21% on Sc; and the lowest mode of the waves that double the cell, at Z, is 71 cm⁻¹, moving the atoms mostly perpendicular to c, with 38% of its kinetic energy on Sb, 23% on O, 22% on Ge and 17% on Sc. A mode can be low because its atoms are heavy, so these shares needn't show which atom is held most loosely.", "A separate calculation of its harmonic spectrum, by frozen waves, found no imaginary mode at its own wavevectors.", "The remaining notes are on the crystal's structure and ground state.", "The crystal lies 48 meV per atom above another structure of this formula, one from our own calculations in space group P321."]}, "run_times": {"this_property": ["Drawing of randomly displaced supercells: 2 s on 4 vCPUs (Intel Xeon).", "r²SCAN single point, 22 runs: from 15 s (54 atoms, 6 k-points) to 26 s (54 atoms, 2×2×2 k-mesh) on 4 vCPUs (AMD EPYC), summing to 7.9 min.", "r²SCAN single point, 60 runs: from 7 s (90 atoms, 3 k-points) to 21 s (90 atoms, 2×2×2 k-mesh) on 16 vCPUs (AMD EPYC), summing to 13 min.", "r²SCAN DFPT permittivity and Born charges with their ground state (18 atoms, 64 k-points, further k-points of its own for the field's response): 14 s on 16 vCPUs (AMD EPYC).", "phono3py and FourPhonon, phonon Boltzmann transport with three-phonon scattering and randomly sampled four-phonon processes, after a fit of force constants to given forces (18 atoms, 405 three-phonon q-points): 4.0 min on 16 vCPUs (AMD EPYC).", "Together these used 5.1 vCPU-hours."]}}